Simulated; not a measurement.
{"formula": "NpCo2B6", "space_group": "Immm", "property": "Mössbauer parameters", "of": {"nucleus": "237Np"}, "method": {"name": "r²SCAN", "program": "dft", "known_error": "In our tests its isomer shifts missed 6 measured ones by 6 mm/s on average, of a range of 92."}, "notes": ["The parameters are for atoms at rest. They are calculated with harder PAW data than usual. Velocities are for the γ ray of 59.54 keV. The coupling is eQVzz, for the ground level's tabulated quadrupole moment Q of +3886 mb (Stone, IAEA, INDC(NDS)-0833, 2021).", "The isomer shift is against NpAl₂, from the density at the nucleus by a straight line that is fitted to the measured shifts of 6 sites. So few sites, of which only one is in a metal, make the known error itself unsure. The one of Np(VI) was missed by 16 mm/s when it was left out of the fit. We haven't compared this nucleus's calculated couplings with measured ones.", "Spin–orbit coupling is left out, which can move the gradients at and beside Np. In our tests it moved some heavy elements' by next to nothing, and Bi's in Bi₂Se₃ by over half.", "The gradients are those of the magnetic state, whose order, uneven filling of the orbitals or slight distortion can give a site a gradient or an asymmetry that the structure's symmetry forbids.", "The remaining notes are on the crystal's structure and ground state.", "A partly filled 5f shell has several states in r²SCAN, and a calculation can end in one that is up to 0.1 eV per atom above the lowest, with another gap and another ranking of the magnetic orders. In our tests, r²SCAN's volumes for metals with moments on uranium, plutonium or americium ran from 6% too small to 15% too large.", "The ground state's moments on neptunium are the spins alone, without the orbital moments that spin–orbit coupling brings. The real moments on neptunium, and their order, may be quite different, and in many such metals they vanish.", "DFT can miss strong correlation in the 5f bands of neptunium, so the real states at the Fermi level may be quite different.", "r²SCAN can give a metal moments that are too large, or that the real one lacks, and can choose the wrong order."], "caution": "The crystal's structure or ground state is in some doubt; see the notes after the results.", "structure": {"cell": {"a": 3.132, "b": 6.14, "c": 8.206}, "sites": [["Np", "2a", 0, 0, 0], ["Co", "4j", 0.5, 0, 0.343], ["B", "4h", 0, 0.1443, 0.5], ["B", "8l", 0, 0.2368, 0.3043]], "relaxed_in": "r²SCAN", "starting_structure": "a calculated one from the Open Quantum Materials Database"}, "values": {"sites": {"Np": {"isomer_shift_mm_per_s": 6, "quadrupole_coupling_mm_per_s": null}}}, "ground_state": {"method": "r²SCAN", "program": "dft", "energy_above_hull_meV_per_atom": 0, "magnetic_order": "antiferromagnetic"}, "notes_on_the_results": {"notes": ["At Np the calculation gives a quadrupole coupling eQVzz of +16.47 mm/s, from Vzz = +8.42 along a and η = 0.10, with Vzz in 10²¹ V/m².", "No quadrupole coupling is given as a value, since the f shell may be partly filled, and this calculation can't be relied on for which of its orbitals are filled.", "No hyperfine field is given, since at Np it usually comes mostly from the 5f electrons' orbital moment, which needs spin–orbit coupling.", "The remaining notes are on the crystal's structure and ground state.", "In its magnetic order, a distortion shifts atoms by up to 0.01 Å, which is averaged out in the structure that is given."]}, "run_times": {"this_property": ["r²SCAN single point with electric field gradients, 2 runs (36 atoms, spin-polarised, 800 eV cutoff): 3.8 min (192 k-points) and 6.4 min (336 k-points) on 16 vCPUs (Intel Xeon)."]}}